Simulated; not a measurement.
{"formula": "La2Ir3Sn5", "space_group": "Cmc2_1", "property": "plasma frequency and Fermi velocity", "method": {"name": "r²SCAN", "program": "The DFT code and BoltzTraP2 26.3.1", "known_error": "In our tests on 28 metals, its plasma frequencies missed the measured ones by 13% in the median and were mostly too high, most of all in the magnets Fe and FeSn, at 1.7 and 2.6 times the measured."}, "notes": ["BoltzTraP2 interpolated the bands from 1573 irreducible k-points. The sums over the Fermi surface are at 300 K, without spin–orbit coupling. The plasma frequency is Drude's, unscreened. All electrons are taken to have one mean free path λ, which isn't calculated. Correlations that make electrons heavier are left out."], "caution": "The crystal's structure or ground state is in some doubt; see the notes after the results.", "structure": {"cell": {"a": 4.527, "b": 26.799, "c": 7.356}, "sites": [["La", "4a", 0, 0.0244, 0], ["La", "4a", 0, 0.3272, 0.0278], ["Ir", "4a", 0, 0.1068, 0.7462], ["Ir", "4a", 0, 0.2766, 0.5353], ["Ir", "4a", 0, 0.4484, 0.7828], ["Sn", "4a", 0, 0.0968, 0.3745], ["Sn", "4a", 0, 0.2059, 0.8264], ["Sn", "4a", 0, 0.2104, 0.2441], ["Sn", "4a", 0, 0.3779, 0.4962], ["Sn", "4a", 0, 0.4508, 0.1627]], "relaxed_in": "r²SCAN", "starting_structure": "a calculated one from the Alexandria database"}, "values": {"plasma_frequency_eV": 2.88, "rms_fermi_velocity_1e5_m_per_s": 3.6, "resistivity_times_mean_free_path_1e-16_ohm_m2": 23.6, "lowest_plasma_frequency_eV": 1.7, "highest_plasma_frequency_eV": 4.23, "resistivity_times_mean_free_path_along_best_axis_1e-16_ohm_m2": 11.9, "resistivity_times_mean_free_path_along_worst_axis_1e-16_ohm_m2": 58.0}, "ground_state": {"method": "r²SCAN", "program": "dft", "energy_above_hull_meV_per_atom": 0, "magnetic_order": "none"}, "notes_on_the_results": {"notes": ["The plasma frequency is 4.23 eV along a, 2.04 along c and 1.70 along b, with a root mean square of 2.88. On their own k-mesh, these sums have 0.55 states per eV and atom at the Fermi level.", "The resistivity times λ is 11.9 × 10⁻¹⁶ Ω m² along a, 38.8 along c and 58.0 along b, with a harmonic mean of 23.6.", "The remaining notes are on the crystal's structure and ground state.", "Learned potentials relaxed some other structures of this formula and put them higher, and DFT didn't calculate them, so one may still be lower."]}, "run_times": {"this_property": ["r²SCAN single point with band energies, 10 runs (20 atoms, 120 k-points): from 32 s (bands at 43 k-points) to 5.3 min (bands at 786 k-points) on 16 vCPUs (Intel Xeon), summing to 33 min.", "BoltzTraP2, band interpolation and Boltzmann transport, 5 runs (20 atoms, 10 bands): from 2 s (43 irreducible k-points) to 20 s (1,573 irreducible k-points) on 4 vCPUs (AMD EPYC), summing to 33 s.", "Together these used 8.8 vCPU-hours."]}}